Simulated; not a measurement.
{"film": "CoSi2", "face": "CoSi₂(111)", "precursor": "Co(tmeda)Cl2", "co_reactants": ["SiH3CH3"], "abbreviations": {"tmeda": "tetramethylethylenediamine, C6H16N2"}, "about": "A calculated cycle of thermal atomic layer deposition (ALD), in growth on one face of the film itself, so it says nothing of nucleation on another material. Its values are calculated, and use a measurement only where they say so. The precursor and the process may never have been tried, and volatility wasn't calculated. * marks an adsorbed species, (g) a gas and (s) a solid. Formulas show which atoms are joined, and no multiple bonds.", "caveat": "In rev-vdW-DF2's tests of this slab with Cl, CO and an adatom, a finer k-mesh than the energies' moved an energy of adsorption by up to 0.02 eV (1.6%), a wider cell (where the site was the same) by 0.01 eV (1.2%), and more held layers by 0.09 eV (7.5%), where the percentages are of those energies' mean size.", "series": ["Thermal ALD on CoSi₂(111) with SiH3CH3, in which the metal's precursor changes", "Thermal ALD on CoSi₂(111) from Co(tmeda)Cl2, in which the co-reactant changes", "Thermal ALD from Co(tmeda)Cl2 and SiH3CH3, in which the film or its face changes"], "conditions": "Co(tmeda)Cl2 at 10 Pa for 2 s, then SiH3CH3 at 100 Pa for 10 s, each followed by 5 s in vacuum.", "method": {"slab": "The slab was cut from the crystal at rev-vdW-DF2's lattice (a = 5.349 Å), and is 10.7 Å thick, with its lowest 50% of atoms held and Si outermost. In rev-vdW-DF2 it had the lowest surface energy of 18 endings of 9 low-index faces that aren't polar, each in its smallest cell, at chemical potentials midway between those of the film's equilibria with its two neighbouring solids.", "dft": "Plane-wave PAW DFT in our DFT code. Each adsorbed fragment and each step was calculated alone on a slab about 11 to 14 Å wide. Learned potentials proposed poses and paths, and rev-vdW-DF2 gave the structures and the adsorbates' harmonic vibrations. r²SCAN+rVV10, optB88-vdW and RPBE are single points on those. optB88-vdW is close kin to rev-vdW-DF2, so their agreement shows little. RPBE has no dispersion, and can leave a molecule unbound on those structures, which acts as a false barrier to its landing, so its kinetics means little for bulky precursors.", "network": "The steps were listed by rule: the loss of each ligand, the scissions of small fragments, chosen transfers of H and of ligands, and the ways to volatile products. A step outside that list may be faster. A metal complex or silane that any of our cycles doses is taken only in the pose in which it lands, even where a step makes it on the face. Some have a form that is lower by 0.2 to about 2 eV, so such a step can be far too slow. A larger ligand breaks down only by the one or two routes that a rough search with the learned potential PET-MAD found easiest, and takes H in one order. That choice matters: for one Ru precursor, adding other cycles' carbon fragments cut the growth 7 to 600 times, and the precursor's own deposition thousands of times.", "rates": "Harmonic transition-state theory, on the adsorbates' own modes less a saddle's lowest, with those under 50 cm⁻¹ raised to that, and ideal gases with their full entropy. There's no tunnelling, and equivalent paths count once. Diffusion and a molecule's landing in its adsorbed state are assumed to have no barrier. An atom joins or leaves a solid, with no barrier, as a bare adatom. On a flat face a lone one usually lies well above the solid, so the last ligand may leave more easily at a real step or island. A metal atom can also do so with one of the face's O, as at a kink, and in a further run with one halogen. Either can give etching, which may or may not be real. Where DFT's layers of a compound film's own elements, or of Al or Zn, gather into islands, atoms also pass straight between those and the solids, which can speed etching as well as growth, though a step's values are a lone adatom's. Other atoms first have to leave theirs.", "simulation": "Our own mean-field rate equations, with 15 sites a nm² and nothing fitted to measurements, ran from the clean face for up to 100 cycles. Residues can go on building up for thousands, so even a growth that isn't marked as still changing may later fall, or stop. By-products never return, one with a metal, Si or B but no C or H leaves no faster than its vapour pressure in that functional allows (where it isn't also a reactant, and the calculated solids and 100 Pa of O2 can make it up; RPBE's is often many powers of ten above the others', and can give false etching), and the face keeps its structure. In a cycle, residues stay on top and block the face, and a solid that their chemical potentials favour is only noted. The precursor was also run by itself, on the steps that all its cycles on this face share, and once more with its metal's carbides, nitrides, oxides and phosphides free to grow and one atomic layer of the film within reach. Any carbon of its own can also become graphite, with no barrier, in a third such run, and in no other. In those three its own O, and its N except on a nitride, are crowded as its other fragments are. No other solid has a surface of its own, so the model can miss the growth of an oxide that ends a real window. The cycles ended sooner only where they repeated exactly, or were very slow to integrate. Any others are marked as still changing if their deposit varied by over 5% plus 0.005 atoms a nm² in the last 30, unless they swing. A swing's mean can depend on the time steps. The metal and each calculated compound of the film's two elements can grow, with no barrier to nucleation or to mixing, though a bare metal atom reaches a compound only through its pure solid, and one atomic layer of the earlier film can react in each cycle, or in the whole of a reactant's run by itself. Many windows rest on that depth. Si or B that nothing takes up stays adsorbed, so its dose limits itself by assumption. Bare foreign adatoms that are under 1e-20 a site name no solid, unless the face also holds islands of them, or bare carbon chains.", "crowding": "A fragment's binding weakens as in DFT's layers of it, or of one with the same two or more atoms other than H, and steeply beyond the densest, which a small cell can make too sharp for a large ligand. Any other, and NH3, is raised by the layer's spreading pressure times its van der Waals footprint, and if it's volatile by at most its binding. Any attraction in DFT's layers is left out, unless single atoms gather into islands. A gas with a calculated vapour pressure counts as volatile above 1e-4 Pa, a sharp switch that can itself start or stop the growth. Only this cycle's own layers lend their curves, so another cycle on this face may crowd the same fragment differently. A molecule that may lie on top of the layer takes almost no room, so one that evaporates slowly can pile up past a layer. A metal complex's saddle is raised as its reactants are, and any other by the mean of its two sides. There are no hydrogen bonds between unlike species, so NH3 and H2O are hindered too much. In 5678 of our rev-vdW-DF2 calculations of a fragment or a saddle in a layer of another, made after this rule was chosen, the mean rise was 0.52 eV, and 0.80 eV by this rule, whose mean error was 0.50 eV (77% of the rises' mean size). 40% of those layers were of O, CO, Cl or F, and 75% on pure metals. A full layer can jam, since a step's products need their whole size in it, which can give a false lack of growth. Growth can be very sensitive to those sizes: making one residue 7% smaller cut one cycle's a hundredfold, and giving fragments that differ only in H their own sizes, in place of one, moved some onsets by over 200 K, in several functionals alike. The model also assumes that H crowds only H, that bare metal atoms crowd only each other, that a co-reactant's own O, N, halogen, Si, B, Al or Zn species crowd only each other (but for O beside a halide or oxide precursor), and that all the rest crowd each other. In DFT's layers those groups do crowd each other. The assumption stands in for a real layer's defects and for reactions on top of it, so the groups' amounts can add up to more than a real face holds. One further run has a single group. Where a layer was calculated in two cells, and its lone fragment binds more strongly in the wider one than in the narrower, that gain is left out, as is any smaller repulsion."}, "checks_against_measurements": ["This model missed our pass mark against published processes (70% of each outcome right, and temperatures within 50 K, better than guessing their median and 75% in order). So did an earlier version, whose cases guided its changes. It ran at its own doses, on flat faces, and is fitted to no case, but wasn't built blind to any. Growth counted, self-limited or not, at any temperature that the paper tried, unless one foreign solid stayed favoured. The figures are rev-vdW-DF2's. Its new cases are too few for a pass. Of 6 processes that grew the metal, it grew it in 3, but all of those are just old cases with one more dose. In 6 that grew an oxide or a nitride, it grew no metal, but nothing else either. For 7 precursors, its temperatures of decomposition were a mean 219 K from the published ones (42% of the absolute temperature; +162 K with its sign), or 120 K (23%; +40 K) if their carbon can become graphite, against 85 K for guessing their median. Many of the published ones are only upper bounds, and one is disputed. On the old cases, which are no test of the changes, it grew the metal in 19 of the 24 that did (RPBE in 4, and rev-vdW-DF2 in 2 if every adsorbate crowds every other), and wrongly in 3 of the 11 that didn't. It was off by 78 K (16%; +58 K) in 18 lowest reported temperatures of growth, against 47 K for guessing, and by 267 K (50%; +255 K) in 8 of decomposition, or 126 K (24%; +37 K) with graphite, against 86 K. Temperatures outside 50 to 650 °C count as those ends, and without graphite 9 of the 15 precursors didn't decompose below 650 °C. Most of the processes that grew the metal burn the ligands of Ru, Rh or Ir, and none confirms the model's growth from a chloride, or of a silicide or an aluminide.", "Against the tabulated enthalpies of 26 whole reactions of 12 precursors (halides, carbonyls and RuO₄), for each molecule of precursor, the mean absolute error was 1.57 eV (47% of the mean size) in rev-vdW-DF2, 1.59 (47%) in r²SCAN+rVV10, 1.94 (57%) in optB88-vdW and 1.76 (52%) in RPBE. Every one was too far uphill in every method, so the methods' spread doesn't show this error. VASP repeated three of them in all but RPBE, and was a further 0.05 to 0.36 eV uphill (2% to 13% of the error). In rev-vdW-DF2, 93 differences between them of over 0.3 eV (5.1 on average) were 15% off, and 95% had the right sign. So rev-vdW-DF2 missed our pass mark (0.5 eV and 15%). For 3 that burn two precursors' ligands, the mean absolute error was 5.53 eV (8.9% of the mean size) in rev-vdW-DF2, 4.46 (7.1%) in r²SCAN+rVV10, 5.67 (9.1%) in optB88-vdW and 4.88 (7.8%) in RPBE. So rev-vdW-DF2 missed our pass mark (the same).", "Against 15 barriers of small molecules on Ru, Rh, Ir and NiAl, derived from measurements (three are those of functionals that match molecular beams, one of them RPBE), the mean absolute error was 0.41 eV (46% of the mean size) in rev-vdW-DF2, 0.50 (55%) in r²SCAN+rVV10, 0.35 (39%) in optB88-vdW and 0.16 (18%) in RPBE. On average rev-vdW-DF2 put the 7 from the gas 0.56 eV (77%) too low, the 5 splittings on the surface 0.29 eV (31%) too low and the 3 recombinations 0.28 eV (22%) too high. In rev-vdW-DF2, 29 differences between them of over 0.2 eV (0.87 on average) were 58% off, and 86% had the right sign. So rev-vdW-DF2 missed our pass mark (0.2 eV and 25%, with differences under 50% off and 85% right in sign). RPBE met it. Trends between faces are barely tested. No measured case had a halogen, a precursor or a large ligand, or was on Mo or a silicide.", "Against 9 binding energies of H, O and small molecules on Ru, Rh and Ir, derived from measurements, the mean absolute error was 0.33 eV (29% of the mean size) in rev-vdW-DF2, 0.49 (43%) in r²SCAN+rVV10, 0.33 (29%) in optB88-vdW and 0.29 (25%) in RPBE. In rev-vdW-DF2, all of them were too strong. RPBE's error is mostly that of NH₃ and two alkanes, which it binds too weakly or not at all. In rev-vdW-DF2, 7 differences between them of over 0.2 eV (0.61 on average) were 25% off, and 100% had the right sign. So rev-vdW-DF2 missed our pass mark (0.2 eV and 25%, with differences under 50% off and 85% right in sign). Trends between faces are barely tested. No measured case had a halogen, a precursor or a large ligand, or was on Mo or a compound."], "this_network": {"fragments": 92, "steps": {"with a saddle": 136, "with no saddle on their lowest proposed path": 2, "with an estimated top": 4, "dropped, since a fragment of theirs falls apart by itself": 1, "left out for want of a value": 1}, "layers": 18, "left_out": ["Co(tmeda)Cl2* + H* → Co(tmeda)Cl* + HCl*"]}, "how_steps_are_given": "Each functional's list is the reaction energy and the barrier (electronic, in eV), and log10 of the rate constant per second at 200, 300 and 400 °C. All are for the bare face, and count from reactants that lie apart, so crowding changes them. A rate is the constant times each reactant's coverage, and a landing's is for one site at its dose's pressure. The bonds and the prefactor are rev-vdW-DF2's, and the prefactor goes with the electronic barrier at 300 °C. The lists of fastest steps rank only scissions, chosen transfers and desorption, and not additions or most other reverse steps, which may be faster.", "cycle": {"simulation": "rev-vdW-DF2's at 350 °C", "outcome": "self-limited growth; a dose converts or removes nearly all of the main solid within reach, so the amounts may depend on that assumed depth", "its last cycle's balance for each Co atom, to two figures, without traces but with side reactions, which an endless supply of gas can make huge": "Co(tmeda)Cl2(g) + 2.5 SiH3CH3(g) → CoSi2(s) + 0.89 tmeda(g) + 0.14 HN(CH3)2(g) + 0.093 CH3NCH2(g) + 0.46 SiCl2(g) + 1.2 C2H4(g) + 0.12 C2H2(g) + 4.5 H2(g) + 1.1 HCl(g)", "route": "One closed route along that cycle's net flows, for one unit of CoSi2. Others run beside it, so its net reaction needn't be the balance.", "net": {"reaction": "Co(tmeda)Cl2(g) + 2 SiH3CH3(g) → CoSi2(s) + tmeda(g) + C2H4(g) + 3 H2(g) + 2 HCl(g)", "electronic energy, and free energy at 200, 300 and 400 °C with each gas at 1 bar, in eV": {"rev-vdW-DF2": [0.67, -1.87, -2.32, -2.78], "r²SCAN+rVV10": [1.95, -0.59, -1.04, -1.49], "optB88-vdW": [1.25, -1.29, -1.74, -2.19], "RPBE": [1.02, -1.52, -1.97, -2.43]}, "agreement": "The functionals agree on the sign at 300 °C, where they differ by up to 1.28 eV, or 72% of its mean size.", "by_other_methods": {"about": "Enthalpy at 298 K, partly from measurement. The gases and the solid's free atoms are in each method, in Gaussians, with rev-vdW-DF2's vibrations. The atoms condense by their elements' measured enthalpies of sublimation (CRC Handbook, 2000), and a compound forms from its elements in rev-vdW-DF2. It has no spin–orbit coupling, whose lowering of a heavy atom would put deposition further downhill. No rate or simulation uses it. Against the tabulated enthalpies of 12 reductions of gaseous halides and oxides by H₂, the mean absolute error was 0.46 eV (20% of the mean size) in ωB97M-V, 0.55 (23%) in ωB97M(2) and 0.35 (15%) in CCSD(T). So ωB97M-V missed our pass mark (0.5 eV and 15%). On the 26 reactions by which the slabs' methods were checked, the mean absolute error was 0.72 eV (21% of the mean size) in ωB97M-V, 0.85 (25%) in ωB97M(2) and 0.32 (9.4%) in CCSD(T). On the 3 that burn ligands, the mean absolute error was 1.68 eV (2.7% of the mean size) in ωB97M-V, 1.68 (2.7%) in ωB97M(2) and 0.32 (2.1%) in CCSD(T) (on the 1 that gave a value). No scored case had Rh or Ir. The double hybrid ωB97M(2) can break down on Ni and Co complexes: it gives 4.0 eV for Ni(CO)4 → Ni + 4 CO, over twice CCSD(T)'s 1.9. No scored case had Co.", "enthalpy_at_25_°C_eV": {"ωB97M-V": 1.43, "ωB97M(2)": 1.58}}}, "doses": [{"dose": "Co(tmeda)Cl2", "sum": "Co(tmeda)Cl2(g) + Si* → CoSi(s) + tmeda(g) + 2 Cl*", "steps": [{"step": "Co(tmeda)Cl2(g) → Co(tmeda)Cl2*", "rev-vdW-DF2": [-2.35, 0.0, 3.7, 3.7, 3.6], "r²SCAN+rVV10": [-2.3, 0.0, 3.7, 3.7, 3.6], "optB88-vdW": [-2.35, 0.0, 3.7, 3.7, 3.6], "RPBE": [-0.3, 0.0, -0.2, -0.5, -0.7]}, {"step": "Co(tmeda)Cl2* → Co(tmeda)Cl* + Cl*", "rev-vdW-DF2": [-0.58, 0.09, 11.7, 11.8, 12.0], "r²SCAN+rVV10": [-0.11, 0.07, 11.9, 12.0, 12.1], "optB88-vdW": [-0.38, 0.1, 11.6, 11.8, 11.9], "RPBE": [-0.42, 0.07, 11.9, 12.0, 12.1], "bonds_at_the_saddle": "Co–Cl 3.03 Å", "log10_prefactor": 12.6}, {"step": "Co(tmeda)Cl* → Co(tmeda)* + Cl*", "note": "Its lowest proposed path had no saddle. Any further barrier is the height of a pose on that path over the lowest one.", "rev-vdW-DF2": [-0.38, 0.1, 12.3, 12.6, 12.8], "r²SCAN+rVV10": [-0.41, 0.12, 12.1, 12.4, 12.7], "optB88-vdW": [-0.35, 0.13, 12.0, 12.3, 12.6], "RPBE": [-0.45, 0.16, 11.7, 12.1, 12.4], "log10_prefactor": 13.5}, {"step": "Co(tmeda)* → Co* + tmeda*", "rev-vdW-DF2": [0.13, 0.61, 6.6, 7.7, 8.5], "r²SCAN+rVV10": [-0.07, 0.47, 8.1, 9.0, 9.6], "optB88-vdW": [0.16, 0.6, 6.7, 7.8, 8.6], "RPBE": [0.24, 0.51, 7.7, 8.6, 9.3], "bonds_at_the_saddle": "Co–N 2.97 Å", "log10_prefactor": 13.1}, {"step": "tmeda* → tmeda(g)", "rev-vdW-DF2": [1.64, 1.64, 2.9, 5.7, 7.6], "r²SCAN+rVV10": [1.88, 1.88, 0.4, 3.6, 5.9], "optB88-vdW": [1.7, 1.7, 2.4, 5.2, 7.2], "RPBE": [-0.05, 0.0, 13.0, 13.1, 13.1], "log10_prefactor": 20.2}, {"step": "Co* → Co(s)", "reaction_energy_eV": {"rev-vdW-DF2": 0.24, "r²SCAN+rVV10": 0.29, "optB88-vdW": 0.21, "RPBE": 0.38}}, {"step": "1/2 Co(s) + Si* → 1/2 CoSi2(s)", "times": "2", "reaction_energy_eV": {"rev-vdW-DF2": -0.63, "r²SCAN+rVV10": -0.51, "optB88-vdW": -0.66, "RPBE": -0.47}}, {"step": "CoSi2(s) → CoSi(s) + Si*", "reaction_energy_eV": {"rev-vdW-DF2": 0.13, "r²SCAN+rVV10": 0.12, "optB88-vdW": 0.24, "RPBE": -0.01}}]}, {"dose": "SiH3CH3", "sum": "CoSi(s) + 2 SiH3CH3(g) + 2 Cl* → CoSi2(s) + C2H4(g) + 3 H2(g) + 2 HCl(g) + Si*", "steps": [{"step": "SiH3CH3(g) → SiH3CH3*", "times": "2", "rev-vdW-DF2": [-0.28, 0.0, 5.1, 5.0, 5.0], "r²SCAN+rVV10": [-0.28, 0.0, 5.1, 5.0, 5.0], "optB88-vdW": [-0.35, 0.0, 5.1, 5.0, 5.0], "RPBE": [0.14, 0.14, 1.4, 1.9, 2.3]}, {"step": "SiH3CH3* → SiH2CH3* + H*", "times": "2", "rev-vdW-DF2": [-0.95, 0.4, 8.0, 8.7, 9.1], "r²SCAN+rVV10": [-1.23, 0.24, 9.8, 10.1, 10.3], "optB88-vdW": [-0.78, 0.5, 6.9, 7.8, 8.3], "RPBE": [-0.72, 6.5, 7.4, 8.1], "bonds_at_the_saddle": "Si–H 1.69 Å", "log10_prefactor": 12.2}, {"step": "SiH2CH3* → SiHCH3* + H*", "times": "2", "rev-vdW-DF2": [-0.38, 0.13, 11.3, 11.4, 11.6], "r²SCAN+rVV10": [-0.6, 0.0, 12.7, 12.7, 12.6], "optB88-vdW": [-0.29, 0.19, 10.7, 10.9, 11.1], "RPBE": [-0.39, 0.14, 11.2, 11.4, 11.5], "bonds_at_the_saddle": "Si–H 2.15 Å", "log10_prefactor": 12.6}, {"step": "SiHCH3* → SiCH3* + H*", "times": "2", "rev-vdW-DF2": [-0.23, 0.82, 4.4, 5.9, 6.9], "r²SCAN+rVV10": [-0.48, 0.82, 4.4, 5.8, 6.9], "optB88-vdW": [-0.06, 0.84, 4.2, 5.7, 6.7], "RPBE": [-0.39, 0.81, 4.5, 5.9, 6.9], "bonds_at_the_saddle": "Si–H 2.43 Å", "log10_prefactor": 13.1}, {"step": "SiCH3* → CH3* + Si*", "times": "2", "rev-vdW-DF2": [0.38, 1.54, -3.4, -0.6, 1.4], "r²SCAN+rVV10": [0.53, 1.85, -6.8, -3.4, -1.0], "optB88-vdW": [0.33, 1.44, -2.4, 0.2, 2.1], "RPBE": [0.55, 1.77, -5.9, -2.7, -0.4], "bonds_at_the_saddle": "C–Si 2.21 Å", "log10_prefactor": 12.9}, {"step": "CoSi(s) + Si* → CoSi2(s)", "reaction_energy_eV": {"rev-vdW-DF2": -0.13, "r²SCAN+rVV10": -0.12, "optB88-vdW": -0.24, "RPBE": 0.01}}, {"step": "CH3* → CH2* + H*", "times": "2", "rev-vdW-DF2": [0.32, 0.73, 6.0, 7.1, 7.9], "r²SCAN+rVV10": [0.25, 0.67, 6.6, 7.6, 8.4], "optB88-vdW": [0.4, 0.83, 4.9, 6.2, 7.2], "RPBE": [0.43, 0.85, 4.7, 6.1, 7.0], "bonds_at_the_saddle": "C–H 1.74 Å", "log10_prefactor": 13.5}, {"step": "2 CH2* → C2H4*", "rev-vdW-DF2": [0.01, 0.72, 4.9, 6.3, 7.2], "r²SCAN+rVV10": [0.01, 0.73, 4.8, 6.1, 7.1], "optB88-vdW": [0.08, 0.73, 4.7, 6.1, 7.1], "RPBE": [-0.03, 0.72, 4.8, 6.2, 7.2], "bonds_at_the_saddle": "C–C 2.18 Å", "log10_prefactor": 12.5}, {"step": "C2H4* → C2H4(g)", "rev-vdW-DF2": [0.76, 0.76, 9.4, 10.7, 11.6], "r²SCAN+rVV10": [1.09, 1.09, 5.9, 7.8, 9.1], "optB88-vdW": [0.63, 0.63, 10.8, 11.9, 12.6], "RPBE": [0.1, 0.1, 13.0, 13.1, 13.1], "log10_prefactor": 17.4}, {"step": "Cl* + H* → HCl*", "times": "2", "rev-vdW-DF2": [1.07, 1.29, 0.7, 3.0, 4.7], "r²SCAN+rVV10": [1.38, 1.6, -2.5, 0.3, 2.4], "optB88-vdW": [1.01, 1.28, 0.9, 3.1, 4.8], "RPBE": [0.81, 1.18, 1.9, 4.0, 5.5], "bonds_at_the_saddle": "Cl–H 1.49 Å", "log10_prefactor": 14.4}, {"step": "HCl* → HCl(g)", "times": "2", "rev-vdW-DF2": [0.22, 0.22, 12.0, 12.2, 12.4], "r²SCAN+rVV10": [0.22, 0.22, 12.0, 12.3, 12.4], "optB88-vdW": [0.25, 0.25, 11.6, 12.0, 12.2], "RPBE": [0.0, 0.0, 13.0, 13.1, 13.1], "log10_prefactor": 14.2}, {"step": "2 H* → H2*", "times": "3", "rev-vdW-DF2": [0.66, 1.22, 1.5, 3.9, 5.5], "r²SCAN+rVV10": [0.96, 1.37, -0.1, 2.6, 4.4], "optB88-vdW": [0.55, 1.17, 2.0, 4.3, 5.9], "RPBE": [0.55, 1.21, 1.6, 3.9, 5.6], "bonds_at_the_saddle": "H–H 0.77 Å", "log10_prefactor": 14.6}, {"step": "H2* → H2(g)", "times": "3", "rev-vdW-DF2": [0.05, 0.05, 11.2, 11.2, 11.1], "r²SCAN+rVV10": [0.04, 0.04, 11.3, 11.3, 11.2], "optB88-vdW": [0.06, 0.06, 11.1, 11.1, 11.0], "RPBE": [-0.01, 0.0, 11.9, 11.7, 11.6], "log10_prefactor": 11.6}]}]}, "competing_reactions": {"fastest_steps_of_each_reactant_and_ligand": {"Co(tmeda)Cl2*": [{"step": "Co(tmeda)Cl2* + Si* → Co(tmeda)Cl* + SiCl*", "rev-vdW-DF2": [-0.83, 0.0, 12.5, 12.2, 12.1], "r²SCAN+rVV10": [-0.49, 0.47, 5.9, 6.8, 7.4], "optB88-vdW": [-0.63, 0.0, 11.8, 11.7, 11.6], "RPBE": [-0.9, 0.09, 9.9, 10.1, 10.2], "bonds_at_the_saddle": "Co–Cl 2.36 Å, Cl–Si 2.70 Å", "log10_prefactor": 12.2}, {"step": "Co(tmeda)Cl2* → Co(tmeda)Cl* + Cl*", "values": "as above"}, {"step": "Co(tmeda)Cl2* + SiH3* → Co(tmeda)Cl* + SiH3Cl*", "note": "Its top isn't a converged saddle, but is held where a learned potential's was.", "rev-vdW-DF2": [0.2, 0.38, 7.8, 8.4, 8.9], "r²SCAN+rVV10": [0.92, 0.92, 3.5, 5.3, 6.7], "optB88-vdW": [0.23, 0.38, 7.8, 8.4, 8.9], "RPBE": [0.05, 0.45, 7.0, 7.8, 8.3], "log10_prefactor": 11.7}, {"step": "Co(tmeda)Cl2* → Co(tmeda)Cl2(g)", "rev-vdW-DF2": [2.35, 2.35, -5.0, -0.8, 2.1], "r²SCAN+rVV10": [2.3, 2.3, -4.4, -0.3, 2.5], "optB88-vdW": [2.35, 2.35, -5.0, -0.8, 2.1], "RPBE": [0.3, 0.3, 13.0, 13.1, 13.1], "log10_prefactor": 19.9}], "SiH3CH3*": [{"step": "SiH3CH3* → SiH3CH3(g)", "rev-vdW-DF2": [0.28, 0.28, 12.2, 12.6, 12.7], "r²SCAN+rVV10": [0.28, 0.28, 12.2, 12.6, 12.8], "optB88-vdW": [0.35, 0.35, 11.5, 11.9, 12.2], "RPBE": [-0.14, 0.0, 13.0, 13.1, 13.1], "log10_prefactor": 15.0}, {"step": "SiH3CH3* → SiH2CH3* + H*", "values": "as above"}, {"step": "SiH3CH3* → SiH3* + CH3*", "rev-vdW-DF2": [-0.74, 1.71, -6.2, -3.1, -0.9], "r²SCAN+rVV10": [-0.99, 1.65, -5.6, -2.6, -0.5], "optB88-vdW": [-0.61, 1.8, -7.2, -3.9, -1.6], "RPBE": [-0.44, 1.96, -8.9, -5.4, -2.8], "bonds_at_the_saddle": "C–Si 2.39 Å", "log10_prefactor": 11.9}], "tmeda*": [{"step": "tmeda* → tmeda(g)", "values": "as above"}, {"step": "tmeda* → CH3N(CH3)CH2CHN(CH3)CH3* + H*", "rev-vdW-DF2": [0.04, 1.13, 2.4, 4.3, 5.6], "r²SCAN+rVV10": [-0.22, 1.06, 3.3, 5.0, 6.2], "optB88-vdW": [0.16, 1.26, 1.0, 3.2, 4.6], "RPBE": [0.25, 1.21, 1.6, 3.6, 5.1], "bonds_at_the_saddle": "C–H 1.43 Å", "log10_prefactor": 14.3}, {"step": "tmeda* → CH3N(CH2)CH2CH2N(CH3)CH3* + H*", "rev-vdW-DF2": [0.26, 1.17, 1.5, 3.4, 4.7], "r²SCAN+rVV10": [0.09, 1.03, 2.9, 4.6, 5.7], "optB88-vdW": [0.38, 1.32, -0.1, 2.1, 3.6], "RPBE": [0.4, 1.37, -0.7, 1.6, 3.2], "bonds_at_the_saddle": "C–H 1.49 Å", "log10_prefactor": 13.6}]}, "the_precursor_alone": {"about": "One dose and purge of the precursor on the clean face at 400 °C, in rev-vdW-DF2's simulation.", "gases_given_off_less_taken_up_per_nm2": {"Co(tmeda)Cl2(g)": -10, "tmeda(g)": 9.0, "HCl(g)": 3.0, "SiCl2(g)": 3.0, "CH3NCH2(g)": 1.8, "C2H2(g)": 1.2, "HN(CH3)2(g)": 1.0}, "left_on_each_nm2": {"Cl*": 7.7, "Co*": 3.4, "SiCl3*": 0.87, "C2*": 0.19}, "one_of_its_routes": "Co(tmeda)Cl2(g) → Co* + tmeda(g) + 2 Cl*", "steps": [{"step": "Co(tmeda)Cl2(g) → Co(tmeda)Cl2*", "values": "as above"}, {"step": "Co(tmeda)Cl2* → Co(tmeda)Cl* + Cl*", "values": "as above"}, {"step": "Co(tmeda)Cl* → Co(tmeda)* + Cl*", "values": "as above"}, {"step": "Co(tmeda)* → Co* + tmeda*", "values": "as above"}, {"step": "tmeda* → tmeda(g)", "values": "as above"}]}, "by_thermodynamics": {"about": "Each reactant's most favourable overall reaction by itself or with the film, whatever its rate, among the calculated solids and this network's gases, by rev-vdW-DF2's free energy at 300 °C.", "Co(tmeda)Cl2": {"reaction": "9 CoSi2(s) + Co(tmeda)Cl2(g) → 1/2 Si3N4(s) + 10 CoSi(s) + 6 SiC(s) + 1/2 SiCl4(g) + 8 H2(g)", "electronic energy, and free energy at 200, 300 and 400 °C with each gas at 1 bar, in eV": {"rev-vdW-DF2": [-5.91, -11.36, -12.13, -12.9], "r²SCAN+rVV10": [-4.93, -10.39, -11.16, -11.93], "optB88-vdW": [-6.1, -11.55, -12.32, -13.1], "RPBE": [-3.7, -9.15, -9.92, -10.7]}, "agreement": "The functionals agree on the sign at 300 °C, where they differ by up to 2.40 eV, or 21% of its mean size."}, "SiH3CH3": {"reaction": "SiH3CH3(g) → SiC(s) + 3 H2(g)", "electronic energy, and free energy at 200, 300 and 400 °C with each gas at 1 bar, in eV": {"rev-vdW-DF2": [-0.01, -1.2, -1.38, -1.57], "r²SCAN+rVV10": [0.08, -1.11, -1.29, -1.48], "optB88-vdW": [0.03, -1.17, -1.35, -1.53], "RPBE": [0.6, -0.59, -0.77, -0.96]}, "agreement": "The functionals agree on the sign at 300 °C, where they differ by up to 0.61 eV, or 51% of its mean size."}}, "decomposition_in_the_gas": {"method": "Single points in Gaussian bases in our DFT code, on PBE0-D3(BJ) structures, for the single steps that a search with the learned potential OrbMol-v2 found likeliest. Saddles have transition-state theory's rates, and bonds that break without one a ceiling, from rejoining at every collision. The rates are for 10 Pa of the vapour in 100 Pa of N2, and are forward ones alone, so less is lost where the products rejoin. Surfaces, chains and routes of several steps aren't counted, and can be far faster. Against 5 measured rates of silanes' and aluminium alkyls' eliminations at high pressure, the rates were off by a mean factor of 18.1 in ωB97M-V, 19.8 in PBE0-D3(BJ) and 86.0 in r²SCAN-D4. As free-energy barriers, in ωB97M-V, 8 differences between them of over 0.2 eV (0.68 on average) were 29% off, and 100% had the right sign. So ωB97M-V missed our pass mark (tenfold, with differences under 50% off and 85% right in sign). No transition metal's rate was checked, nor the slowing at low pressure. These rates aren't in the simulation.", "Co(tmeda)Cl2": {"fastest_at_400_°C": "Co(tmeda)Cl2 → CoCl2 + tmeda", "doubts": ["Some of these results are doubtful; see the notes after them."], "log10 of a ceiling on the calculated channels' forward rate per second at 200, 300 and 400 °C": {"ωB97M-V": [-4.8, -0.8, 2.1], "PBE0-D3(BJ)": [-4.5, -0.5, 2.3], "r²SCAN-D4": [-4.4, -0.4, 2.4], "ωB97M(2)": [-6.2, -1.9, 1.1], "CCSD(T)": [-8.2, -3.5, -0.3]}, "notes_on_the_results": {"doubts": ["ωB97M-V's energy of Co(tmeda)Cl2 → CoCl2 + tmeda is 30 kJ/mol below CCSD(T)'s 259 (both electronic), so the main value is unsure."]}}, "SiH3CH3": {"fastest_at_400_°C": "SiH3CH3 → SiHCH3 + H2", "doubts": ["This molecule is one of the check's. At 915 °C and high pressure, ωB97M-V's rate for single molecules is 1.8 times too slow."], "log10 of the calculated channels' forward rate per second at 200, 300 and 400 °C": {"ωB97M-V": [-14.1, -9.2, -5.7], "PBE0-D3(BJ)": [-12.9, -8.2, -4.9], "r²SCAN-D4": [-12.6, -7.9, -4.7], "ωB97M(2)": [-15.1, -10.0, -6.4], "CCSD(T)": [-14.6, -9.5, -6.0]}}}}, "simulated_growth": {"about": "Simulated every 25 °C. Growth is the metal's atoms a nm² in the last cycle, and counts from 0.15. It's unlimited, as in chemical vapour deposition, if it's over 30 or if a dose of the precursor by itself still deposits over a quarter as much after 200 to 1,900 s of it, on the shared steps, which lack any traps or routes that this cycle's add. That deposit may then still be changing, by tenfold or more. What one reactant deposits otherwise is named at about that share, and etching is a net loss of the metal. Such rates assume an endless supply of gas. Self-limited growth needn't be saturated, since the cycle may clear the residues that stop a reactant by itself. A window is where growth is self-limited, the metal's share of the deposit is within 9 at.% of the film's, the precursor doesn't go on depositing with its residues, and no foreign solid is named. One is named only if it's favoured at the end of every dose (in unlimited growth, of the precursor's), among the elements and the incomplete set of compounds, nearly all binary, that were calculated. The face also has to hold over one atom a nm² of each of its foreign elements, even if only in whole ligands, so a solid may be favoured within a window too. Of several, the one that gains most for each of its atoms is named, though another may be more stable. Where the cycles swing, and no solid passes that test in all of them, one that passes it in over half of them is named. Wherever growth passed those tests as self-limited, up to five cycles were also run with the precursor's dose 100 times as long, and likewise with that of any co-reactant with Al or Zn. The precursor's part of a deposit is its metal, and that co-reactant's is all the rest. Unless that part was then under 4.5 atoms a nm², or under 7.5 times the usual growth, whole runs followed with the dose 10 and 100 times as long, and one that swings gives its mean. A rise from one length to the next is steep if each usual dose's length adds over 0.15 atoms a nm², and over a quarter of the usual growth. Growth doesn't count as self-limited where that part passes 45 atoms a nm² (80 for the precursor on a metal, with a co-reactant of Si or B, or with one of Al or Zn where the precursor alone deposits under 0.15) with or after a steep rise, even if it then levels off. Where the hundredfold dose gave under 45, but over 13.5 and over 22.5 times the usual growth, a dose 1,000 times as long was run too, which counts only if its own rise is steep. All those runs start from the clean face, which a longer dose can poison sooner, so a rise can be missed. The amounts are given up to 400 °C, and not for the further runs. All four functionals put every checked deposition from a halide, a carbonyl or RuO4 too far uphill, by about half of its enthalpy's mean size, so a lack of growth, or etching, may be false even where they agree.", "doubt": "Any metal from the precursor by itself grows at this compound face's rates, though it would soon cover the face, so such growth may be false. As the precursor lands, a ligand already lets go of much of its hold on the metal, so its binding includes that, and its first barriers aren't those of the whole molecule. Whether a search finds such a form is partly chance, and can make similar precursors' binding differ by over 2 eV. The precursor's carbon has no sink in the model's main runs, so any that stays shuts the face, and limits the growth by assumption. A lack of deposition by the precursor alone, or a window's upper end, is therefore no sign that it's stable. In the other limit, if its carbon can also become graphite with no barrier, which may be too easy, the precursor alone first goes on depositing at 450 °C in rev-vdW-DF2. Only bare C atoms and chains become graphite, so any other fragments can jam the face, and delay that by over 100 K. In rev-vdW-DF2 at 275 to 400 °C a dose converts or removes nearly all of the main solid in the one layer within reach, so with a deeper reach it might go on. Near or below the simulated amounts of Cl*, DFT's layers rebuild the face or react, so their saturation is unsure, and a real face may go on reacting.", "rev-vdW-DF2": {"outcomes": {"50 to 75 °C": "no growth of CoSi2", "100 °C": "no growth of CoSi2, with solid C favoured", "125 to 175 °C": "no growth of CoSi2", "200 to 250 °C": "self-limited growth, off the film's composition", "275 to 500 °C": "self-limited growth; a dose converts or removes nearly all of the main solid within reach, so the amounts may depend on that assumed depth", "525 to 650 °C": "unlimited growth, with solid C favoured; a dose converts or removes nearly all of the main solid within reach, so the amounts may depend on that assumed depth"}, "°C": [100, 150, 200, 250, 300, 350, 400], "Co in a cycle": [0, 0.035, 0.55, 4.2, 13, 16, 21], "Si in a cycle": [0.015, 0.035, 0.55, 4.3, 27, 31, 41], "Co from the precursor alone, with no sink for its carbon": [0.0061, 0, 0, 0, 0, 0.0078, 0.011], "Co from the precursor alone, if its residues can form solids, and its carbon graphite, with no barrier": [0.0061, 0, 0, 0, 0, 0.018, 0.016], "still_changing_in_the_last_cycle": "125 °C", "earlier_cycles_that_did_grow_where_the_last_doesn't,_if_ten_or_more": {"175 °C": 16}, "C left in broken ligands by its first dose": [0.44, 0.33, 0, 0, 0.0089, 0.11], "at_175_°C_where_the_cycles_give_no_growth": {"left_on_each_nm2": {"Cl*": 8.1, "SiCl3*": 2.9, "SiCl2*": 0.17, "SiCl2CH3*": 0.16}, "most_limiting_step": "Cl* + H* → HCl*, in the dose and purge of SiH3CH3. Its barrier on the bare face is 1.29 eV. Made ten times faster both ways, it raises the growth a few cycles later from 0.15 to 1.8, the most of 14 tried that pile up no residue. Over the last 20 of 200 more cycles the mean growth is 1.9 with that haste, and 0.15 without."}}, "r²SCAN+rVV10": {"outcomes": {"50 to 75 °C": "no growth of CoSi2", "100 to 225 °C": "no growth of CoSi2, with solid C favoured", "250 to 275 °C": "no growth of CoSi2", "300 °C": "self-limited growth", "325 °C": "self-limited growth, off the film's composition", "375 to 525 °C": "self-limited growth; a dose converts or removes nearly all of the main solid within reach, so the amounts may depend on that assumed depth", "625 °C": "unlimited growth"}, "°C": [100, 150, 200, 250, 300, 350, 400], "Co in a cycle": [0, 0, 0.005, 0.03, 0.32, 2.1, 6.4], "Si in a cycle": [0, 0, 0.011, 0.069, 0.47, 2.9, 13], "Co from the precursor alone, with no sink for its carbon": [0, 0, 0, 0, 0, -0.0074, 0.0074], "Co from the precursor alone, if its residues can form solids, and its carbon graphite, with no barrier": [0, 0, 0, 0, 0, -0.0074, 0.0083], "still_changing_in_the_last_cycle": "125 °C", "C left in broken ligands by its first dose": [0.013, 0.051, 0.26, 0.73, 0.083, 0, 0.011], "at_275_°C_where_the_cycles_give_no_growth": {"left_on_each_nm2": {"Cl*": 8.1, "SiCl*": 7.1, "SiCH3*": 0.73, "Si*": 0.16}, "most_limiting_step": "SiCl2* → SiCl2(g), in the dose and purge of Co(tmeda)Cl2. Its barrier on the bare face is 2.75 eV. Made ten times faster both ways, it raises the growth a few cycles later from 0.1 to 0.3, the most of 14 tried that pile up no residue. Over the last 20 of 200 more cycles the mean growth is 0.26 with that haste, and 0.1 without."}}, "optB88-vdW": {"outcomes": {"50 to 75 °C": "no growth of CoSi2", "100 to 125 °C": "no growth of CoSi2, with solid C favoured", "150 to 175 °C": "no growth of CoSi2", "200 to 250 °C": "self-limited growth, off the film's composition", "275 to 450 °C": "self-limited growth; a dose converts or removes nearly all of the main solid within reach, so the amounts may depend on that assumed depth", "475 to 500 °C": "unlimited growth; a dose converts or removes nearly all of the main solid within reach, so the amounts may depend on that assumed depth", "525 to 650 °C": "unlimited growth, with solid C favoured; a dose converts or removes nearly all of the main solid within reach, so the amounts may depend on that assumed depth"}, "°C": [100, 150, 200, 250, 300, 350, 400], "Co in a cycle": [0, 0.011, 0.16, 2.3, 14, 20, 22], "Si in a cycle": [0, 0.032, 0.16, 2.3, 28, 41, 43], "Co from the precursor alone, with no sink for its carbon": [0, 0, 0, 0, 0.019, 0.006, 0], "Co from the precursor alone, if its residues can form solids, and its carbon graphite, with no barrier": [0, 0, 0, 0, 0.019, 0, 0], "still_changing_in_the_last_cycle": "175 °C", "C left in broken ligands by its first dose": [0, 0, 0, 0, 0, 0.013, 0.062], "at_175_°C_where_the_cycles_give_no_growth": {"left_on_each_nm2": {"Cl*": 8.1, "SiCl3*": 3.1, "Co*": 0.51, "SiCl2CH3*": 0.16}, "most_limiting_step": "Cl* + H* → HCl*, in the dose and purge of SiH3CH3. Its barrier on the bare face is 1.28 eV. Made ten times faster both ways, it raises the growth a few cycles later from 0.036 to 0.22, the most of 14 tried that pile up no residue. Over the last 20 of 200 more cycles the mean growth is 0.26 with that haste, and 0.034 without."}}, "RPBE": {"outcomes": {"50 to 325 °C": "no growth of CoSi2", "350 to 625 °C": "self-limited growth, off the film's composition", "650 °C": "self-limited growth"}, "°C": [100, 150, 200, 250, 300, 350, 400], "Co in a cycle": [0, 0, 0, 0.0063, 0.05, 0.19, 0.3], "Si in a cycle": [0, 0, 0, 0.0056, 0.024, 0.086, 0.24], "Co from the precursor alone, with no sink for its carbon": [0, 0, -0.0066, -0.014, 0, 0.017, -0.006], "Co from the precursor alone, if its residues can form solids, and its carbon graphite, with no barrier": [0, 0, -0.0066, -0.014, 0, 0.017, -0.0057], "C left in broken ligands by its first dose": [0, 0, 0, 0, 0, 0, 0], "at_325_°C_where_the_cycles_give_no_growth": {"left_on_each_nm2": {"Co*": 3.0, "CoCl*": 0.84, "SiCH3*": 0.2, "Cl*": 0.052}, "most_limiting_step": "SiH3CH3* → SiH2CH3* + H*, in the dose and purge of SiH3CH3. Its barrier on the bare face is 0.54 eV. Made ten times faster both ways, it raises the growth a few cycles later from 0.098 to 0.34, the most of 14 tried that pile up no residue. Over the last 20 of 200 more cycles the mean growth is 0.34 with that haste, and 0.096 without."}}, "rev-vdW-DF2, if every adsorbate crowds every other": {"50 to 225 °C": "no growth of CoSi2", "250 to 300 °C": "self-limited growth, off the film's composition", "325 to 475 °C": "self-limited growth; a dose converts or removes nearly all of the main solid within reach, so the amounts may depend on that assumed depth", "500 to 650 °C": "no growth of CoSi2"}, "rev-vdW-DF2, if a metal atom can join or leave the film with one halogen, as at a kink": {"50 to 75 °C": "no growth of CoSi2", "100 °C": "no growth of CoSi2, with solid C favoured", "125 to 175 °C": "no growth of CoSi2", "200 to 250 °C": "self-limited growth, off the film's composition", "275 to 500 °C": "self-limited growth; a dose converts or removes nearly all of the main solid within reach, so the amounts may depend on that assumed depth", "525 to 650 °C": "unlimited growth, with solid C favoured; a dose converts or removes nearly all of the main solid within reach, so the amounts may depend on that assumed depth"}}, "one_simulated_cycle": {"about": "Cycle 23 of rev-vdW-DF2's simulation at 350 °C, on each nm². Only the largest amounts are given.", "doses": [{"dose": "Co(tmeda)Cl2", "gases_given_off_less_taken_up": {"Co(tmeda)Cl2(g)": -16, "tmeda(g)": 14, "SiCl2(g)": 7.1, "HN(CH3)2(g)": 2.1, "C2H2(g)": 1.7, "CH3NCH2(g)": 1.5, "HCl(g)": 1.4}, "left_after_its_purge": {"Cl*": 8.0, "SiCl3*": 2.5, "Co*": 1.8, "C2*": 0.071}, "change_in_solids": {"CoSi(s)": 14, "CoSi2(s)": -5.0, "Co2Si(s)": 2.4}}, {"dose": "SiH3CH3", "gases_given_off_less_taken_up": {"H2(g)": 69, "SiH3CH3(g)": -39, "C2H4(g)": 19, "HCl(g)": 15, "SiCl2(g)": 0.08, "C2H2(g)": 0.073}, "left_after_its_purge": {"Si*": 16, "Cl*": 0.079}, "change_in_solids": {"CoSi2(s)": 21, "CoSi(s)": -14, "Co2Si(s)": -2.4}}]}, "simulated_window_up_to_400_°C": {"rev-vdW-DF2": "275 to 400 °C", "r²SCAN+rVV10": "300 and 350 to 400 °C", "optB88-vdW": "275 to 400 °C", "RPBE": "none", "agreement": "The functionals disagree on whether there is one.", "rev-vdW-DF2, if every adsorbate crowds every other": "325 to 400 °C", "rev-vdW-DF2, if the steps whose tops weren't found have no barrier": "275 to 400 °C", "rev-vdW-DF2, if a metal atom can join or leave the film with one halogen, as at a kink": "275 to 400 °C", "what the precursor's own deposition leaves of each window if its carbon can also become graphite with no barrier": {"rev-vdW-DF2": "275 to 400 °C", "r²SCAN+rVV10": "300 and 350 to 400 °C", "optB88-vdW": "275 to 400 °C"}, "caveat": "Within rev-vdW-DF2's window, a long dose of the precursor by itself favours solid C. It might go on decomposing on that solid, which the model can't show, so a real window may end far lower.", "self-limited growth, without the window's other conditions": {"rev-vdW-DF2": "200 to 400 °C", "r²SCAN+rVV10": "300 to 400 °C", "optB88-vdW": "200 to 400 °C", "RPBE": "350 to 400 °C"}}}